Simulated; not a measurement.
{"material": "amorphous Si₄₂Al₄₀Zr₁₈ oxide", "family": "silicate glasses and oxynitrides", "design": {"base": "Si", "second": "Al", "second_percent": 40, "third": "Zr", "third_percent": 18, "fourth": null, "fourth_percent": 0, "nitrogen": 0}, "nominal_atomic_percent": {"Al": 14.29, "O": 64.29, "Si": 15.0, "Zr": 6.43}, "method": "The learned potential PET-MAD-S 1.6 cooled 6 melts of about 98 atoms (starting temperature 3800 to 4300 K) at 83 to 95 K/ps, with its pressure corrected to DFT's, to 45% of their starting temperature, and then to 300 K in a few ps. r²SCAN+rVV10 then relaxed each glass's atoms and volume at 0 K. Springs kept the hot anions from pairing. So fast a quench leaves more disorder than a real glass has, and the composition may really crystallise or unmix. VASP then calculated the cells in r²SCAN+rVV10 at one k-point, without spin. A cell counts as relaxed if no force is over 0.15 eV/Å. A learned potential proposes how the ions follow a strain or a field, and directions in which it slides are pinned. That can leave one cell's modulus a fifth too high. The moduli are Voigt's averages, an upper bound. Neighbours are counted within 1.32 times the cation's usual distance to its three nearest anions, and their means are over the cations. The mean bond length averages each kind of bond's median. The formation energy is from the elements' crystals and molecules, whose runs had their own cutoff and k-meshes, with no correction. The electrons' responses are plain r²SCAN's. The spectrum is of independent electrons on a finer mesh, with the empty bands raised by HSE06's shift. Tauc's line is fitted where α is 30,000 to 200,000 per cm, and no gap is given where it ends well below the cells' lowest transitions. The index is at 633 nm, from ε∞ in a finite field, with that spectrum's dispersion.", "check_against_measurements": {"summary": "Against measurements on dense films and bulk glasses of oxides and oxynitrides, this method's mean error, and its root-mean-square error in a change, were: density 1% low and 5% (45 cases); Young's modulus 18% low and 21% (29 cases); index 1% high and 3% (34 cases); dielectric constant κ 3% low and 37% (76 cases); Tauc gap 13% low and 23% (31 cases, and 1 with no value). Over amorphous materials of all sorts, they were 1% high and 2% for 50 bond lengths, and 1% high and 13% for 53 coordination numbers. No formation energy or thermal conductivity was compared.", "properties": {"density": {"bar": "met", "least_change_taken_as_resolved": "12%"}, "Young's modulus": {"bar": "missed, with an error in a change of 21% (23% among films), against a bar of 11% and 64% for predicting no change", "least_change_taken_as_resolved": "26%"}, "refractive index": {"bar": "missed, with an error in a change of 4.1% among films, against a bar of 3.5% and 19% for predicting no change", "least_change_taken_as_resolved": "7%"}, "dielectric constant κ": {"bar": "missed, with an error in a change of 37% (45% among films), against a bar of 15% and 90% for predicting no change", "least_change_taken_as_resolved": "57%"}, "Tauc gap": {"bar": "missed, with an error in a change of 23%, against a bar of 9% and 39% for predicting no change", "least_change_taken_as_resolved": "26%"}, "mean bond length": {"bar": "missed, with an error in a change of 2.7% among films, against a bar of 2% and 22% for predicting no change", "least_change_taken_as_resolved": "4%"}, "mean coordination number": {"bar": "missed, with an error in a change of 13% (15% among films), against a bar of 10% and 69% for predicting no change", "least_change_taken_as_resolved": "17%"}}}, "density_g_per_cm3": {"mean": 3.044, "standard_error": 0.048, "cells": 6}, "youngs_modulus_gpa": {"mean": 94.631, "standard_error": 3.081, "cells": 6}, "refractive_index": {"mean": 1.647, "standard_error": 0.014, "cells": 4}, "static_dielectric_constant": {"mean": 6.962, "standard_error": 0.326, "cells": 4}, "tauc_gap_ev": {"mean": 5.753, "standard_error": 0.05, "cells": 4}, "mean_coordination": {"mean": 4.493, "standard_error": 0.043, "cells": 6}, "mean_bond_length_angstrom": {"mean": 1.806, "standard_error": 0.005, "cells": 6}, "formation_energy_ev_per_atom": {"mean": -3.151, "standard_error": 0.009, "cells": 6}, "reuss_lower_bound_on_youngs_modulus_gpa": 86.884, "neighbours": {"Al": {"O": {"number": 4.369, "median_distance_angstrom": 1.794}}, "O": {"Al": {"number": 0.966, "median_distance_angstrom": 1.794}, "Si": {"number": 0.939, "median_distance_angstrom": 1.623}, "Zr": {"number": 0.589, "median_distance_angstrom": 2.117}}, "Si": {"O": {"number": 4.011, "median_distance_angstrom": 1.623}}, "Zr": {"O": {"number": 5.895, "median_distance_angstrom": 2.117}}}, "spectrum": {"note": "Near and below the gap it includes the defect states that so fast a quench leaves.", "photon_energy_ev": [4.8, 5.3, 5.8, 6.3, 6.8, 7.3, 7.8, 8.3, 8.8], "epsilon_2": [0.0, 0.0, 0.022, 0.124, 0.517, 0.927, 1.422, 1.5, 1.587]}, "notes_on_the_results": {"remarks": ["HSE06's highest filled and lowest empty levels at Γ, which may be a defect's, lie 5.45, 5.95, 5.59, 5.38 eV apart in the cells. It puts the six levels on each side of the gap 1.23 eV further apart, on average, than r²SCAN does.", "Tauc's line is fitted to the cells' mean r²SCAN spectrum of independent electrons, raised by that much, where α is 30,000 to 200,000 cm⁻¹. α first reaches 10,000 cm⁻¹ at 6.05 eV and 100,000 cm⁻¹ at 6.85 eV.", "The cells' own indices are 1.662, 1.666, 1.654, 1.604, and those cells' mean density is 3.011 g/cm³."]}, "run_times": ["melt and quench on the learned potential PET-MAD-S 1.6 (with VASP's single points, to correct its pressure), 6 runs (98 to 101 atoms): 6,083 to 6,692 s each on 4 vCPUs (AMD EPYC).", "r²SCAN+rVV10 relaxation in VASP, 6 runs (98 to 101 atoms): 230 to 1,071 s each on 16 vCPUs (AMD EPYC, Intel Xeon).", "r²SCAN response to a field in VASP, 4 runs (98 to 101 atoms): 1,531 to 2,083 s each on 16 vCPUs (AMD EPYC).", "r²SCAN+rVV10 force constants in VASP, 4 runs (98 to 101 atoms): 550 to 660 s each on 16 vCPUs (AMD EPYC).", "r²SCAN+rVV10 elastic constants in VASP, 6 runs (98 to 101 atoms): 957 to 1,384 s each on 16 vCPUs (AMD EPYC).", "HSE06 levels in VASP, 4 runs (98 to 101 atoms): 111 to 201 s each on 16 vCPUs (AMD EPYC).", "r²SCAN optical spectrum in VASP, 4 runs (98 to 101 atoms): 650 to 847 s each on 16 vCPUs (AMD EPYC).", "r²SCAN response to a field in VASP (again, by damped steps, as the Born charges had missed their sum rule), 2 runs (98 to 101 atoms): 954 to 994 s each on 16 vCPUs (Intel Xeon)."]}